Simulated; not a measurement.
{"material": "amorphous Sc₀.₈Y₀.₂O₁.₅ on InGaAs₂", "family": "amorphous insulators on silicon, germanium and other cubic channels", "design": {"channel": "InGaAs2", "host": "Sc", "guest": "Y", "share": 0.2, "nitrogen": 0}, "what": "one periodic stack of amorphous Sc₀.₈Y₀.₂O₁.₅ and InGaAs₂(001), with two interfaces", "formula": "Ga24In24Sc48Y12As40O102", "method": "A stack is periodic, with two abrupt interfaces on InGaAs₂(001), and has no native oxide, interlayer, hydrogen or fixed charge. Both of the channel's faces end in Ga and In. The insulator has just enough extra anions to take the electrons of the faces' cut bonds. The channel is an unstrained, ordered cell of eight atoms, and not a random alloy. The insulator was melted and quenched between the faces by the learned potential PET-MAD, with every mass set to 25 u, under restraints that keep the channel whole, its back bonds free of anions, the anions apart and the film unpolarised. Then r²SCAN relaxed it for up to about eight steps at one k-point, with the channel's inner planes held, and lined up the two sides by the potentials at their atoms. The insulator's edges are medians over 6 cells of the glass alone, which PET-MAD quenched and r²SCAN relaxed. They are from PBE0 with 1/ε∞ of exact exchange, in one snapshot of PET-MAD's zero-point and 300 K vibrations. The channel's edges are HSE06's at r²SCAN's lattice, with the valence edge raised as spin–orbit coupling raises r²SCAN's. The code is our DFT code, but for the channel's lattice and spin–orbit shift and the glass's ε∞, which are VASP's.", "check_against_measurements": {"summary": "This method failed its check, against internal photoemission from one group on 12 channels and photoemission from seven groups on silicon. Between channels, a change in the insulator's conduction edge over the channel's valence edge was 0.68 eV off (root mean square), where 0.5 was allowed and predicting no change gives 0.70. A change of insulator was 0.69 eV off for electrons, against 0.64, and 0.87 for holes, against 0.92. Without silica, both were about twice as far off as predicting no change. Against internal photoemission, the conduction edges of insulators other than silica lay 0.5 eV too low on silicon, on average, and 0.5 eV too high on germanium. Barriers for holes were 0.7 eV too high on average, and Al₂O₃'s and HfO₂'s on silicon 0.9 to 2.3 eV too high. Nine of the alloy channels weren't compared, SiGe among them. The channel's gap, which the barrier for electrons subtracts, is unchecked, as are the density, the permittivity and the bonds.", "properties": {}}, "caveats": ["The potential feels no long-range field, and it sets where the ions near the interface end up, and so the interface's dipole. Melting eight pairs again in r²SCAN moved their mean barriers by up to 0.7 eV, and the standard errors leave that out.", "A stack has a gap if r²SCAN gives it over 0.3 eV at its one k-point. The others are averaged in, and the mean is unsound if they are the majority.", "By our own rule, a cell is partly crystallised if its cations' strongest Bragg peak is over half a perfect crystal's. Glassy ones have 0.15 to 0.4 of it, and some lie between.", "The hybrid's gaps of these glasses can miss those of real films by about 2 eV either way. Silica's is 9.9 eV against a measured 8.9 (Afanas'ev and Stesmans, 2000)."], "this_stack": {"electron_barrier_ev": 2.418, "hole_barrier_ev": 3.017, "r2scan_gap_at_one_k_point_ev": 1.301}, "mean_of_all_stacks": {"electron_barrier_ev": 2.884, "hole_barrier_ev": 2.551, "percent_with_a_gap": 100.0}, "partly_crystallised": false, "strongest_bragg_peak_of_the_cations": 0.25, "mean_atom_of_the_channel_faces": {"bonds_to_insulator_anions": 2.125, "bonds_to_insulator_cations": 0.25, "bonds_along_the_face": 0.0, "share_with_under_four_bonds": 0.0}, "largest_force_left_ev_angstrom": 0.109, "quench_ps": 13.8, "structure_from_learned_potential": {"lattice_angstrom": [[11.782, 0.0, 0.0], [0.0, 11.782, 0.0], [0.0, 0.0, 32.77]], "sites_fractional": [["Ga", 0.9652, 0.0236, 0.4512], ["In", 0.2628, 0.2593, 0.453], ["Ga", 0.0173, 0.5165, 0.4428], ["In", 0.2795, 0.8011, 0.4469], ["Ga", 0.5027, 0.9925, 0.4428], ["In", 0.7992, 0.3158, 0.4559], ["Ga", 0.4937, 0.4753, 0.4483], ["In", 0.7945, 0.7938, 0.4586], ["As", 0.1195, 0.3704, 0.4034], ["As", 0.3869, 0.1302, 0.4035], ["As", 0.1039, 0.8916, 0.4078], ["As", 0.3952, 0.639, 0.4071], ["As", 0.6271, 0.3746, 0.4063], ["As", 0.8795, 0.1544, 0.404], ["As", 0.6309, 0.8691, 0.406], ["As", 0.8906, 0.6454, 0.4052], ["Ga", 0.0052, 0.2559, 0.3574], ["In", 0.2488, 0.0039, 0.3601], ["Ga", 0.0071, 0.7581, 0.359], ["In", 0.2567, 0.5075, 0.3619], ["Ga", 0.503, 0.249, 0.3588], ["In", 0.7522, 0.0068, 0.3606], ["Ga", 0.507, 0.7538, 0.3595], ["In", 0.757, 0.5111, 0.3607], ["As", 0.1151, 0.125, 0.3146], ["As", 0.385, 0.375, 0.3146], ["As", 0.1151, 0.625, 0.3146], ["As", 0.385, 0.875, 0.3146], ["As", 0.6151, 0.125, 0.3146], ["As", 0.885, 0.375, 0.3146], ["As", 0.6151, 0.625, 0.3146], ["As", 0.885, 0.875, 0.3146], ["Ga", 0.0, 0.0, 0.2696], ["In", 0.25, 0.25, 0.2696], ["Ga", 0.0, 0.5, 0.2696], ["In", 0.25, 0.75, 0.2696], ["Ga", 0.5, 0.0, 0.2696], ["In", 0.75, 0.25, 0.2696], ["Ga", 0.5, 0.5, 0.2696], ["In", 0.75, 0.75, 0.2696], ["As", 0.1151, 0.375, 0.2247], ["As", 0.385, 0.125, 0.2247], ["As", 0.1151, 0.875, 0.2247], ["As", 0.385, 0.625, 0.2247], ["As", 0.6151, 0.375, 0.2247], ["As", 0.885, 0.125, 0.2247], ["As", 0.6151, 0.875, 0.2247], ["As", 0.885, 0.625, 0.2247], ["Ga", 0.0, 0.25, 0.1798], ["In", 0.25, 0.0, 0.1798], ["Ga", 0.0, 0.75, 0.1798], ["In", 0.25, 0.5, 0.1798], ["Ga", 0.5, 0.25, 0.1798], ["In", 0.75, 0.0, 0.1798], ["Ga", 0.5, 0.75, 0.1798], ["In", 0.75, 0.5, 0.1798], ["As", 0.1151, 0.125, 0.1348], ["As", 0.385, 0.375, 0.1348], ["As", 0.1151, 0.625, 0.1348], ["As", 0.385, 0.875, 0.1348], ["As", 0.6151, 0.125, 0.1348], ["As", 0.885, 0.375, 0.1348], ["As", 0.6151, 0.625, 0.1348], ["As", 0.885, 0.875, 0.1348], ["Ga", 0.9983, 0.9985, 0.0902], ["In", 0.2552, 0.247, 0.0904], ["Ga", 0.9989, 0.502, 0.0884], ["In", 0.2396, 0.7576, 0.0871], ["Ga", 0.5005, 0.9996, 0.0887], ["In", 0.7505, 0.2541, 0.0898], ["Ga", 0.495, 0.5059, 0.0912], ["In", 0.755, 0.7516, 0.0849], ["As", 0.1198, 0.374, 0.0465], ["As", 0.3941, 0.1296, 0.0433], ["As", 0.0947, 0.8747, 0.0412], ["As", 0.3753, 0.6192, 0.0444], ["As", 0.6198, 0.3927, 0.0476], ["As", 0.8877, 0.1294, 0.0456], ["As", 0.614, 0.8817, 0.038], ["As", 0.8856, 0.6184, 0.0357], ["Ga", 0.0227, 0.2405, 0.0009], ["In", 0.2211, 0.0287, 0.0083], ["Ga", 0.9937, 0.7251, 0.9815], ["In", 0.2761, 0.4584, 0.9988], ["Ga", 0.5163, 0.2664, 0.0024], ["In", 0.7289, 0.0456, 0.9972], ["Ga", 0.4983, 0.7331, 0.0001], ["In", 0.7153, 0.5248, 0.9915], ["Sc", 0.8049, 0.3341, 0.5715], ["O", 0.5425, 0.5739, 0.5798], ["Y", 0.7451, 0.0875, 0.8046], ["O", 0.8314, 0.9671, 0.4766], ["O", 0.6444, 0.2024, 0.9772], ["O", 0.1603, 0.0873, 0.8204], ["Sc", 0.6955, 0.5829, 0.6132], ["O", 0.9118, 0.746, 0.8501], ["Sc", 0.271, 0.5106, 0.5021], ["O", 0.3075, 0.7454, 0.5921], ["O", 0.9032, 0.4532, 0.4792], ["Sc", 0.8065, 0.5786, 0.8982], ["Sc", 0.2732, 0.8267, 0.9246], ["O", 0.7551, 0.4932, 0.5615], ["O", 0.3863, 0.2767, 0.7958], ["O", 0.9806, 0.3644, 0.5693], ["O", 0.6665, 0.6782, 0.8856], ["Sc", 0.496, 0.9149, 0.7573], ["O", 0.1345, 0.9422, 0.7188], ["Sc", 0.2687, 0.2786, 0.553], ["Y", 0.5313, 0.3627, 0.7695], ["Sc", 0.8445, 0.5815, 0.5197], ["Sc", 0.8815, 0.0702, 0.891], ["Sc", 0.0267, 0.694, 0.8942], ["Sc", 0.1677, 0.7875, 0.6259], ["Sc", 0.4128, 0.9109, 0.843], ["Y", 0.1917, 0.1109, 0.9097], ["Sc", 0.3858, 0.9913, 0.615], ["Y", 0.6836, 0.6436, 0.7349], ["O", 0.538, 0.8068, 0.5453], ["O", 0.3533, 0.4152, 0.6881], ["O", 0.5696, 0.0798, 0.4846], ["Sc", 0.6912, 0.3482, 0.8648], ["O", 0.3309, 0.9653, 0.5575], ["O", 0.447, 0.0739, 0.8283], ["Sc", 0.9238, 0.7652, 0.7874], ["O", 0.6422, 0.1262, 0.6517], ["O", 0.3532, 0.4143, 0.4586], ["O", 0.0496, 0.3646, 0.7831], ["Y", 0.3335, 0.563, 0.6021], ["O", 0.7963, 0.2317, 0.887], ["O", 0.5733, 0.0405, 0.5699], ["O", 0.8052, 0.8991, 0.787], ["Sc", 0.503, 0.7641, 0.6763], ["O", 0.8376, 0.2362, 0.5157], ["Sc", 0.6298, 0.8789, 0.5875], ["O", 0.0692, 0.8667, 0.79], ["Sc", 0.0268, 0.2564, 0.5216], ["O", 0.5558, 0.2979, 0.7108], ["Sc", 0.0434, 0.0298, 0.7667], ["O", 0.9148, 0.0176, 0.7272], ["O", 0.2123, 0.4336, 0.9399], ["O", 0.1491, 0.5991, 0.6321], ["O", 0.9665, 0.6252, 0.5616], ["O", 0.7709, 0.6587, 0.7923], ["O", 0.2044, 0.8244, 0.5061], ["O", 0.2013, 0.7006, 0.7031], ["O", 0.2753, 0.6448, 0.7814], ["O", 0.7577, 0.9925, 0.8612], ["O", 0.992, 0.0737, 0.6416], ["O", 0.4054, 0.0682, 0.7357], ["O", 0.5576, 0.8648, 0.8112], ["Sc", 0.1386, 0.5205, 0.7897], ["Sc", 0.0611, 0.3968, 0.9151], ["Sc", 0.3142, 0.1105, 0.7886], ["O", 0.7954, 0.9685, 0.5708], ["O", 0.1195, 0.7393, 0.9483], ["Y", 0.8085, 0.0772, 0.6297], ["Sc", 0.8336, 0.7458, 0.6593], ["O", 0.1763, 0.4841, 0.7285], ["Sc", 0.5091, 0.6677, 0.9119], ["O", 0.1631, 0.1622, 0.7484], ["O", 0.521, 0.53, 0.7358], ["O", 0.4082, 0.7653, 0.8747], ["Sc", 0.9949, 0.9446, 0.6801], ["O", 0.3916, 0.8138, 0.7208], ["O", 0.6122, 0.8208, 0.724], ["O", 0.1658, 0.3471, 0.5061], ["O", 0.0009, 0.3785, 0.6826], ["O", 0.067, 0.2544, 0.882], ["Sc", 0.1355, 0.9193, 0.846], ["O", 0.1242, 0.594, 0.474], ["Y", 0.0515, 0.5976, 0.691], ["Sc", 0.5357, 0.4128, 0.5565], ["O", 0.3875, 0.6503, 0.5082], ["Sc", 0.07, 0.5109, 0.5876], ["O", 0.118, 0.1747, 0.5655], ["O", 0.8786, 0.5704, 0.6536], ["O", 0.834, 0.0898, 0.9483], ["O", 0.21, 0.3715, 0.6056], ["O", 0.786, 0.4734, 0.8443], ["O", 0.4238, 0.6118, 0.6628], ["O", 0.952, 0.3227, 0.9595], ["Sc", 0.4549, 0.228, 0.8501], ["Y", 0.7206, 0.8111, 0.842], ["O", 0.8109, 0.9187, 0.6639], ["O", 0.4161, 0.3579, 0.9733], ["O", 0.5306, 0.3486, 0.8838], ["O", 0.4759, 0.3612, 0.6198], ["O", 0.4142, 0.7667, 0.9543], ["Y", 0.0449, 0.25, 0.6265], ["O", 0.6379, 0.2616, 0.8136], ["Sc", 0.4343, 0.071, 0.5255], ["Sc", 0.3234, 0.5791, 0.7178], ["Sc", 0.3622, 0.8023, 0.5371], ["O", 0.6418, 0.2703, 0.5632], ["O", 0.3256, 0.2388, 0.8892], ["Sc", 0.2335, 0.8078, 0.7507], ["O", 0.3668, 0.4247, 0.5471], ["O", 0.0382, 0.9989, 0.8869], ["O", 0.1846, 0.2294, 0.672], ["Sc", 0.374, 0.3902, 0.914], ["O", 0.2606, 0.9728, 0.9521], ["O", 0.2763, 0.9574, 0.8777], ["Y", 0.154, 0.0019, 0.5371], ["O", 0.7148, 0.676, 0.4982], ["O", 0.7659, 0.748, 0.5954], ["Sc", 0.8988, 0.8191, 0.5638], ["O", 0.5622, 0.4819, 0.4996], ["O", 0.3999, 0.9155, 0.4767], ["O", 0.9977, 0.6074, 0.7731], ["O", 0.045, 0.0934, 0.4926], ["O", 0.9788, 0.5304, 0.8936], ["Sc", 0.8296, 0.4205, 0.6773], ["O", 0.5924, 0.6357, 0.97], ["O", 0.7873, 0.4741, 0.7356], ["O", 0.4093, 0.1328, 0.6547], ["O", 0.8504, 0.7544, 0.7208], ["O", 0.6799, 0.4448, 0.6482], ["O", 0.6435, 0.0443, 0.7445], ["O", 0.9248, 0.7574, 0.5058], ["O", 0.8932, 0.7005, 0.9381], ["O", 0.3193, 0.9156, 0.7913], ["Sc", 0.2974, 0.6359, 0.8497], ["O", 0.0668, 0.8518, 0.5713], ["Sc", 0.3243, 0.3024, 0.6466], ["O", 0.5112, 0.8825, 0.6324], ["Sc", 0.5464, 0.1335, 0.7024], ["Sc", 0.7924, 0.2651, 0.9461], ["O", 0.7462, 0.4439, 0.9329], ["O", 0.2422, 0.944, 0.6406], ["O", 0.1901, 0.5107, 0.8457], ["Sc", 0.7645, 0.9181, 0.7277], ["O", 0.1328, 0.1579, 0.9749], ["O", 0.2961, 0.1545, 0.5048], ["Sc", 0.1171, 0.3228, 0.7244], ["Sc", 0.0573, 0.2299, 0.8229], ["Sc", 0.5599, 0.6469, 0.5221], ["O", 0.0078, 0.7837, 0.6542], ["O", 0.3945, 0.1776, 0.576], ["Y", 0.7242, 0.0775, 0.52], ["Sc", 0.8587, 0.5116, 0.7907], ["O", 0.1872, 0.5767, 0.5515], ["O", 0.4008, 0.5493, 0.892], ["O", 0.8472, 0.2652, 0.6256], ["Y", 0.253, 0.0682, 0.6948], ["O", 0.6616, 0.6777, 0.665], ["Sc", 0.5214, 0.4499, 0.6759], ["Sc", 0.5451, 0.1953, 0.6074], ["O", 0.1761, 0.7546, 0.8686], ["O", 0.9272, 0.1315, 0.8072], ["Sc", 0.0906, 0.703, 0.5218]]}, "structure_after_r2scan": {"lattice_angstrom": [[11.782, 0.0, 0.0], [0.0, 11.782, 0.0], [0.0, 0.0, 32.77]], "sites_fractional": [["Ga", 0.9564, 0.9997, 0.4549], ["In", 0.2618, 0.2493, 0.4544], ["Ga", 0.009, 0.5074, 0.4447], ["In", 0.2754, 0.7762, 0.4543], ["Ga", 0.4929, 0.9862, 0.4394], ["In", 0.7963, 0.3042, 0.4551], ["Ga", 0.4844, 0.4668, 0.4486], ["In", 0.7798, 0.77, 0.4547], ["As", 0.1142, 0.3616, 0.4055], ["As", 0.3815, 0.127, 0.4019], ["As", 0.1025, 0.875, 0.4115], ["As", 0.3911, 0.6308, 0.4074], ["As", 0.6213, 0.365, 0.4071], ["As", 0.8774, 0.1391, 0.4068], ["As", 0.6241, 0.8626, 0.4046], ["As", 0.8879, 0.634, 0.4029], ["Ga", 0.0006, 0.2494, 0.3585], ["In", 0.24, 0.9953, 0.3617], ["Ga", 0.0046, 0.7544, 0.3593], ["In", 0.2502, 0.5008, 0.3629], ["Ga", 0.5003, 0.2467, 0.3586], ["In", 0.7482, 0.0023, 0.3607], ["Ga", 0.5003, 0.7473, 0.359], ["In", 0.7496, 0.5021, 0.3608], ["As", 0.1151, 0.125, 0.3146], ["As", 0.385, 0.375, 0.3146], ["As", 0.1151, 0.625, 0.3146], ["As", 0.385, 0.875, 0.3146], ["As", 0.6151, 0.125, 0.3146], ["As", 0.885, 0.375, 0.3146], ["As", 0.6151, 0.625, 0.3146], ["As", 0.885, 0.875, 0.3146], ["Ga", 0.0, 0.0, 0.2696], ["In", 0.25, 0.25, 0.2696], ["Ga", 0.0, 0.5, 0.2696], ["In", 0.25, 0.75, 0.2696], ["Ga", 0.5, 0.0, 0.2696], ["In", 0.75, 0.25, 0.2696], ["Ga", 0.5, 0.5, 0.2696], ["In", 0.75, 0.75, 0.2696], ["As", 0.1151, 0.375, 0.2247], ["As", 0.385, 0.125, 0.2247], ["As", 0.1151, 0.875, 0.2247], ["As", 0.385, 0.625, 0.2247], ["As", 0.6151, 0.375, 0.2247], ["As", 0.885, 0.125, 0.2247], ["As", 0.6151, 0.875, 0.2247], ["As", 0.885, 0.625, 0.2247], ["Ga", 0.0, 0.25, 0.1798], ["In", 0.25, 0.0, 0.1798], ["Ga", 0.0, 0.75, 0.1798], ["In", 0.25, 0.5, 0.1798], ["Ga", 0.5, 0.25, 0.1798], ["In", 0.75, 0.0, 0.1798], ["Ga", 0.5, 0.75, 0.1798], ["In", 0.75, 0.5, 0.1798], ["As", 0.1151, 0.125, 0.1348], ["As", 0.385, 0.375, 0.1348], ["As", 0.1151, 0.625, 0.1348], ["As", 0.385, 0.875, 0.1348], ["As", 0.6151, 0.125, 0.1348], ["As", 0.885, 0.375, 0.1348], ["As", 0.6151, 0.625, 0.1348], ["As", 0.885, 0.875, 0.1348], ["Ga", 0.0011, 0.9959, 0.0901], ["In", 0.2566, 0.2448, 0.09], ["Ga", 0.0016, 0.4979, 0.0884], ["In", 0.2418, 0.7548, 0.0873], ["Ga", 0.5016, 0.9958, 0.0887], ["In", 0.7559, 0.2484, 0.0899], ["Ga", 0.4974, 0.5025, 0.0911], ["In", 0.7526, 0.7508, 0.0855], ["As", 0.1186, 0.3678, 0.0452], ["As", 0.3937, 0.1223, 0.0437], ["As", 0.0916, 0.8647, 0.0426], ["As", 0.3728, 0.6102, 0.0448], ["As", 0.6235, 0.3865, 0.0491], ["As", 0.8916, 0.1242, 0.0454], ["As", 0.6099, 0.8725, 0.0378], ["As", 0.8802, 0.6097, 0.0379], ["Ga", 0.0271, 0.2315, 0.9982], ["In", 0.2215, 0.0154, 0.0098], ["Ga", 0.9827, 0.7037, 0.982], ["In", 0.2784, 0.4468, 0.998], ["Ga", 0.523, 0.2559, 0.0053], ["In", 0.7297, 0.0343, 1.0], ["Ga", 0.4968, 0.7177, 0.9998], ["In", 0.7173, 0.5107, 0.9908], ["Sc", 0.8016, 0.3157, 0.5717], ["O", 0.5285, 0.5561, 0.5801], ["Y", 0.7432, 0.0474, 0.8021], ["O", 0.8309, 0.9341, 0.4869], ["O", 0.6491, 0.19, 0.98], ["O", 0.1585, 0.0525, 0.8223], ["Sc", 0.6778, 0.5728, 0.6115], ["O", 0.9036, 0.7155, 0.8484], ["Sc", 0.2586, 0.4938, 0.5058], ["O", 0.3037, 0.7114, 0.6055], ["O", 0.888, 0.4456, 0.4787], ["Sc", 0.8028, 0.546, 0.8964], ["Sc", 0.2641, 0.8027, 0.9276], ["O", 0.7359, 0.468, 0.5634], ["O", 0.3822, 0.2447, 0.7995], ["O", 0.9751, 0.3406, 0.5722], ["O", 0.6625, 0.6472, 0.8845], ["Sc", 0.494, 0.8832, 0.7582], ["O", 0.1327, 0.9106, 0.7208], ["Sc", 0.2626, 0.2551, 0.5539], ["Y", 0.5263, 0.3283, 0.7721], ["Sc", 0.8266, 0.5659, 0.5207], ["Sc", 0.872, 0.0386, 0.8917], ["Sc", 0.014, 0.6758, 0.8956], ["Sc", 0.1921, 0.7454, 0.6506], ["Sc", 0.4097, 0.8791, 0.8453], ["Y", 0.1872, 0.0864, 0.9103], ["Sc", 0.371, 0.977, 0.6159], ["Y", 0.6916, 0.6052, 0.7265], ["O", 0.5097, 0.7884, 0.5502], ["O", 0.3408, 0.4009, 0.6782], ["O", 0.5597, 0.0609, 0.484], ["Sc", 0.6944, 0.3108, 0.8621], ["O", 0.3114, 0.9373, 0.5596], ["O", 0.4409, 0.0428, 0.8323], ["Sc", 0.9199, 0.7303, 0.7865], ["O", 0.6352, 0.1039, 0.6505], ["O", 0.3454, 0.4065, 0.4608], ["O", 0.0362, 0.3392, 0.7845], ["Y", 0.3236, 0.5202, 0.6106], ["O", 0.8008, 0.2021, 0.8864], ["O", 0.5409, 0.0208, 0.5692], ["O", 0.8026, 0.8624, 0.7846], ["Sc", 0.5008, 0.7448, 0.6768], ["O", 0.8335, 0.2239, 0.5161], ["Sc", 0.6109, 0.8646, 0.5889], ["O", 0.0677, 0.8317, 0.7915], ["Sc", 0.0215, 0.2349, 0.5228], ["O", 0.5436, 0.2656, 0.7125], ["Sc", 0.037, 0.9932, 0.7673], ["O", 0.912, 0.9821, 0.7267], ["O", 0.2216, 0.415, 0.9388], ["O", 0.146, 0.5612, 0.6392], ["O", 0.9561, 0.5856, 0.56], ["O", 0.77, 0.6224, 0.7874], ["O", 0.1928, 0.7993, 0.5118], ["O", 0.1992, 0.6666, 0.7072], ["O", 0.2647, 0.6172, 0.7885], ["O", 0.7529, 0.9579, 0.8598], ["O", 0.9878, 0.0578, 0.6426], ["O", 0.4034, 0.0394, 0.7399], ["O", 0.5543, 0.8394, 0.8127], ["Sc", 0.1352, 0.4887, 0.7922], ["Sc", 0.0907, 0.39, 0.9008], ["Sc", 0.3133, 0.0778, 0.7925], ["O", 0.7638, 0.9692, 0.5722], ["O", 0.1093, 0.7201, 0.9502], ["Y", 0.8043, 0.0583, 0.6316], ["Sc", 0.8453, 0.7233, 0.6513], ["O", 0.1857, 0.4453, 0.7343], ["Sc", 0.5072, 0.6407, 0.9121], ["O", 0.1512, 0.1348, 0.752], ["O", 0.5053, 0.4908, 0.7371], ["O", 0.4014, 0.7311, 0.8746], ["Sc", 0.9977, 0.9216, 0.6782], ["O", 0.3822, 0.7918, 0.721], ["O", 0.6065, 0.7804, 0.7266], ["O", 0.1584, 0.328, 0.5079], ["O", 0.0004, 0.3578, 0.685], ["O", 0.0771, 0.2317, 0.8781], ["Sc", 0.1308, 0.8903, 0.848], ["O", 0.1166, 0.5765, 0.4777], ["Y", 0.0414, 0.5593, 0.6955], ["Sc", 0.5332, 0.3966, 0.5558], ["O", 0.3701, 0.6382, 0.5078], ["Sc", 0.0626, 0.4903, 0.5907], ["O", 0.1097, 0.1528, 0.5666], ["O", 0.884, 0.5445, 0.6522], ["O", 0.8282, 0.0635, 0.9486], ["O", 0.2027, 0.3455, 0.6066], ["O", 0.7853, 0.441, 0.8428], ["O", 0.4282, 0.5906, 0.6671], ["O", 0.9536, 0.3022, 0.9566], ["Sc", 0.453, 0.1964, 0.8535], ["Y", 0.715, 0.7768, 0.8398], ["O", 0.8172, 0.8933, 0.6616], ["O", 0.4226, 0.3475, 0.9761], ["O", 0.5366, 0.316, 0.8842], ["O", 0.481, 0.3329, 0.62], ["O", 0.4108, 0.7443, 0.9538], ["Y", 0.0428, 0.2303, 0.6277], ["O", 0.639, 0.224, 0.8123], ["Sc", 0.4183, 0.0269, 0.5211], ["Sc", 0.3293, 0.5422, 0.7183], ["Sc", 0.3335, 0.7647, 0.5497], ["O", 0.6378, 0.2405, 0.5623], ["O", 0.3288, 0.2098, 0.8936], ["Sc", 0.2299, 0.7764, 0.756], ["O", 0.3622, 0.4016, 0.5498], ["O", 0.0319, 0.9702, 0.8882], ["O", 0.1822, 0.2026, 0.6746], ["Sc", 0.3833, 0.3621, 0.9164], ["O", 0.2554, 0.9499, 0.9541], ["O", 0.2711, 0.9263, 0.8798], ["Y", 0.132, 0.9742, 0.5408], ["O", 0.6948, 0.672, 0.4997], ["O", 0.757, 0.7337, 0.5878], ["Sc", 0.8555, 0.8308, 0.5458], ["O", 0.5535, 0.4705, 0.5002], ["O", 0.3873, 0.9107, 0.4735], ["O", 0.9978, 0.5748, 0.7708], ["O", 0.0387, 0.0741, 0.4943], ["O", 0.9764, 0.5121, 0.8927], ["Sc", 0.827, 0.3933, 0.6739], ["O", 0.5909, 0.6194, 0.9705], ["O", 0.7903, 0.4372, 0.7336], ["O", 0.4048, 0.1043, 0.6604], ["O", 0.8472, 0.7186, 0.7155], ["O", 0.6712, 0.4505, 0.6557], ["O", 0.6401, 0.0048, 0.7419], ["O", 0.9089, 0.7157, 0.5008], ["O", 0.8831, 0.6744, 0.9387], ["O", 0.3172, 0.8845, 0.7938], ["Sc", 0.2901, 0.606, 0.8536], ["O", 0.0121, 0.8463, 0.5599], ["Sc", 0.3185, 0.2633, 0.6437], ["O", 0.5011, 0.8717, 0.6354], ["Sc", 0.5399, 0.1005, 0.7022], ["Sc", 0.7991, 0.2463, 0.9458], ["O", 0.7454, 0.4216, 0.9342], ["O", 0.2353, 0.9208, 0.6456], ["O", 0.1802, 0.4693, 0.851], ["Sc", 0.7624, 0.8775, 0.7246], ["O", 0.136, 0.1412, 0.975], ["O", 0.3073, 0.1464, 0.5059], ["Sc", 0.1119, 0.2926, 0.7263], ["Sc", 0.0547, 0.1954, 0.8207], ["Sc", 0.5405, 0.6367, 0.5221], ["O", 0.0196, 0.7585, 0.6567], ["O", 0.3626, 0.1542, 0.5887], ["Y", 0.7017, 0.0807, 0.5227], ["Sc", 0.8581, 0.4748, 0.7884], ["O", 0.1831, 0.5631, 0.5568], ["O", 0.403, 0.5186, 0.892], ["O", 0.8378, 0.2532, 0.629], ["Y", 0.251, 0.0409, 0.6991], ["O", 0.6646, 0.6795, 0.6596], ["Sc", 0.5154, 0.4114, 0.6773], ["Sc", 0.5352, 0.1691, 0.6064], ["O", 0.1685, 0.7239, 0.8714], ["O", 0.9244, 0.0939, 0.8065], ["Sc", 0.0663, 0.6833, 0.5254]]}, "definitions": "The barrier for holes is the channel's valence edge less the insulator's, and that for electrons is the insulator's conduction edge less the channel's. By our own rule, the glass's valence edge passes over one filled level for every 20 anions, which in oxides usually puts it 0.2 to 0.7 eV under the highest, and with nitrogen can put it further. Its conduction edge passes over up to as many empty levels that are spread over fewer than ten atoms.", "run_times": ["r²SCAN and HSE06 on the channel's crystal in our DFT code (8 atoms): 279 s on 16 vCPUs (AMD EPYC).", "melt, quench and vibrations of the glass with PET-MAD, 6 runs (100 atoms): 1,062 to 2,041 s each on 4 vCPUs (AMD EPYC, Intel Xeon).", "r²SCAN relaxation of the glass in our DFT code, 6 runs (100 atoms): 71 to 405 s each on 16 vCPUs (AMD EPYC, Intel Xeon).", "levels of the glass in our DFT code, once with HSE06 and twice with dielectric-dependent PBE0, 6 runs (100 atoms): 217 to 459 s each on 16 vCPUs (AMD EPYC, Intel Xeon).", "melt and quench of the insulator on the channel with PET-MAD, 10 runs (250 atoms): 659 to 1,429 s each on 16 vCPUs (AMD EPYC, Intel Xeon).", "r²SCAN relaxation of the stack in our DFT code, 10 runs (250 atoms): 231 to 443 s each on 16 vCPUs (AMD EPYC, Intel Xeon)."]}